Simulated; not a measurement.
{"formula": "RhPd2Pt", "space_group": "P6_3/mmc", "property": "relaxed structure and formation energy", "method": {"name": "r²SCAN", "program": "dft", "known_error": "On alloys and other crystals with few anions or none in our tests, it missed measured formation enthalpies by 0.05 eV per atom and volumes by 1.5% on average. Its competing phases and elements may have used any of our builds. Put on one zero, their energies agreed within 0.13 meV per atom in nine of ten, but about one magnetic run in fifty ended in another state."}, "notes": ["A learned potential took the relaxation's first steps, and DFT finished it. No distortion of lower symmetry was looked for, except any that an order of spins or orbitals brings, so the crystal may be unstable against one.", "The values with spin–orbit coupling rest on a further run, with no atom moved and the spins started along c. All the others leave it out.", "The hull is built from a list of measured and predicted phases of these elements, in the same method. Most of those were relaxed by a learned potential and then loosely by DFT, which in a few left the potential's cell as it was.", "In our tests the cohesive energies of 22 transition metals missed by 0.4 eV per atom on average, and a compound carries its elements' errors in proportion.", "The states at the Fermi level are averaged over about 0.1 eV.", "The formation energy is relative to fcc Rh, fcc Pd (ferromagnetic in r²SCAN, unlike the real metal; the moments lower that metal by about 10 meV per Pd atom) and fcc Pt.", "Our list of phases has no other structure of this formula, so none was compared.", "The magnetic orders were compared without spin–orbit coupling, which is strong on Rh, and can change which is lowest.", "r²SCAN can give a metal moments that are too large, or that the real one lacks, and can choose the wrong order."], "caution": "Some of these results are doubtful; see the notes after them.", "values": {"formation_energy_eV_per_atom": 0.022, "energy_above_hull_meV_per_atom": 47, "cohesive_energy_eV_per_atom": 4.81, "band_gap_eV": 0.0, "states_at_fermi_level_per_eV_per_atom": 1.25, "unenhanced_sommerfeld_coefficient_mJ_per_K2_per_mol_of_atoms": 2.94, "density_g_per_cm3": 14.31, "volume_Å3_per_atom": 14.82, "magnetic_order": "antiferromagnetic", "kind_of_order_is_decided_in_this_method": false, "net_moment_μB_per_formula_unit": 0.0, "formation_energy_with_spin_orbit_eV_per_atom": 0.022, "band_gap_with_spin_orbit_eV": 0.0, "states_at_fermi_level_with_spin_orbit_per_eV_per_atom": 1.33, "dimensions_of_bonding": 3, "is_polar": false, "nearest_neighbours_Å": {"Rh–Pd": 2.72, "Pt–Pt": 2.74}, "neighbours": {"Rh": "6 Pd at 2.72 Å and 6 Rh at 2.74 Å [cuboctahedron]", "Pd": "3 Rh at 2.72 Å, 6 Pd at 2.74 Å and 3 Pt at 2.83 Å [cuboctahedron]", "Pt": "6 Pt at 2.74 Å and 6 Pd at 2.83 Å [anticuboctahedron]"}, "lowest_mixture_of_other_formulas": [{"formula": "Pd3Pt", "space_group": "Cmmm", "share_of_atoms": 0.667, "formation_energy_eV_per_atom": -0.026, "structure_is_by_analogy": true}, {"formula": "Rh3Pt", "space_group": "I4/mmm", "share_of_atoms": 0.333, "formation_energy_eV_per_atom": -0.023, "structure_is_from": "the Materials Project"}], "energy_above_that_mixture_meV_per_atom": 47}, "structure": {"cell": {"a": 2.743, "c": 18.197}, "sites": [["Rh", "2a", 0, 0, 0], ["Pd", "4f", "1/3", "2/3", 0.6213], ["Pt", "2c", "1/3", "2/3", 0.25]], "relaxed_in": "r²SCAN", "before_relaxation": {"source": "a calculated one from the Alexandria database", "space_group": "P6_3/mmc", "cell": {"a": 2.771, "c": 18.182}, "sites": [["Rh", "2a", 0, 0, 0], ["Pd", "4f", "1/3", "2/3", 0.6219], ["Pt", "2c", "1/3", "2/3", 0.25]]}}, "notes_on_the_results": {"notes": ["The magnetic order is undecided, since the lowest states are too close to rank with confidence."]}, "run_times": {"relaxation_and_ground_state": ["The learned potential PET-MAD, first guess at the structure, which DFT may not use (8 atoms): 15 s on 4 vCPUs (AMD EPYC).", "r²SCAN single point, 18 runs (8 atoms): from 8 s (338 k-points, light settings) to 30 s (338 k-points, spin-polarised, light settings) on 4 vCPUs (AMD EPYC), summing to 6.2 min.", "r²SCAN single point, 4 runs (spin-polarised): from 11 s (8 atoms, 972 k-points) to 41 s (32 atoms, 96 k-points, light settings) on 16 vCPUs (AMD EPYC), summing to 97 s.", "r²SCAN relaxation, 3 runs (8 atoms, spin-polarised): from 17 s (972 k-points, 5 steps) to 26 s (392 k-points, 9 steps) on 16 vCPUs (AMD EPYC), summing to 61 s.", "r²SCAN single point, 2 runs (16 atoms, 196 k-points, spin-polarised, light settings): 62 to 69 s each on 16 vCPUs (AMD EPYC).", "r²SCAN single point with band energies (8 atoms, 972 k-points, bands at 231 k-points, spin-polarised): 21 s on 16 vCPUs (AMD EPYC).", "r²SCAN single point with density of states (8 atoms, 242 k-points, 1,936-point k-mesh for the density of states, spin-polarised): 16 s on 16 vCPUs (AMD EPYC).", "r²SCAN+SOC single point with density of states (8 atoms, 242 k-points, 1,936-point k-mesh for the density of states): 34 s on 16 vCPUs (AMD EPYC).", "Together these used 2.0 vCPU-hours."]}}